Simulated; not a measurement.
{"compound": "C6H18AsCl2NSi2", "formula": "C6H18AsCl2NSi2", "g_per_mol": 306.2, "smiles": "C[Si](C)(C)N([As](Cl)Cl)[Si](C)(C)C", "crystal": "The start is a measured structure (at 173 K, Dirk Michalik et al., 2008, doi:10.1021/ic801526n; COD 4306704). As it's used here, it's in P-1 and is made of molecules, with 2 C6H18AsCl2NSi2 in a primitive cell.", "method": "Plane-wave PAW DFT in VASP 6.6.1, at 520 eV, without spin–orbit coupling. rev-vdW-DF2 relaxed the crystal, with its cell and in its starting symmetry unless a mode at Γ proved clearly unstable, and the free molecule. r²SCAN-D4, r²SCAN+rVV10 and, in all but the dearest crystals, PBE0-D4 are single points on those structures. The compound is taken to stay this crystal and to evaporate whole: melting, other crystal forms, the loss of a ligand and decomposition weren't calculated, so a value doesn't show that it can be sublimed. Each molecule is in a cube that keeps it over 9 Å from its images, with a dipole correction. The crystal's k-mesh is 2×2×2 for its energies, in a primitive cell of 8.0×8.6×11.2 Å. PBE0's exact exchange is cut off at 7 Å in both phases. No larger or smaller molecule was tried in the vapour. Every method shares rev-vdW-DF2's harmonic vibrations. The crystal has no thermal expansion or disorder, which overstates the entropy of sublimation and the pressure. The gas is ideal, with one conformer and any mirror image. Above its melting point the real pressure is the liquid's, which is lower. The vibrations come from finite differences, of 0.007 Å in the gas and 0.007 Å in the crystal, in a cell of 180 atoms at one k-point, with Phonopy and no dipole–dipole correction. Imaginary modes count as real, and none as under 8 cm⁻¹. By our own approximation, each group that can turn has a weak further spring, so that its entropy tends to a free rotor's and doesn't grow without limit.", "known_errors": ["In a check against measurements, rev-vdW-DF2 met our marks for enthalpies and temperatures, but missed our mark for changes between like compounds. They're mostly halides, carbonyls, cyclopentadienyls and β-diketonates, with no amide or alkoxide. Some vibrations, single points and gases' shapes were redone after its first scores.", "On 69 measured crystals the enthalpy's mean error was 13% in rev-vdW-DF2, 13% in r²SCAN-D4, 19% in r²SCAN+rVV10 and 11% in PBE0-D4, with biases of +8%, +3%, +17% and +3%. Part of that is the measurements', as two of one compound differ by 13% on average, in the 39 that have several. In rev-vdW-DF2 the change between 92 like pairs was off by 14 kJ/mol (81% of its mean size), with the right sign in 40 of the 53 changes of 10 kJ/mol or more.", "On 29, the kelvins at which a measured pressure is reached were off by 8%, 12%, 8% and 12%, in that order of methods, and the pressures by a mean 1.0, 1.6, 1.0 and 1.7 powers of ten. For the 16 metal-organics, hypothetical packings included, log10 of the calculated pressure over the measured one averaged +1.2, +1.9, +0.1 and +2.4, and 9 M(acac)3's entropies of sublimation were 12 to 20% too high, which r²SCAN+rVV10's high enthalpies offset.", "Hypothetical packings were off by 24% in 25 enthalpies and 15% in 6 temperatures, in rev-vdW-DF2. The worst temperature, ZrBr4's, was off by -44%.", "A second DFT program, our DFT code, repeated 44 early crystals' static energies on the same structures. It differed by a mean 1.5% in r²SCAN+rVV10, but was always lower in rev-vdW-DF2: by 4 to 7% for compounds with carbon, and by up to 18% for halides.", "In small crystals, 680 eV (six tested) or finer grids (five) moved the static energies by 0.6% at most. Another 3 Å on the least vacuum and the mesh's least repeat (eleven) moved them by up to 0.3%, or 2% in SbI3. A larger cell for the vibrations moved six crystals' entropies by up to 1.6%, and their lowest optical modes by up to 7%, but in 39 whose first cell had forces of over 0.04 eV/Å it moved the entropy by up to 6%, and in 17 of those a low mode by 10 to 58%. ", "For a random 30 early molecules of over 35 atoms, a longer search of the gas's shapes, from another seed, gained at most 0.6 kJ/mol (0.3% of the static energy). "], "spin": {"net_unpaired_electrons": "0", "about": "No other spin of the crystal's own molecule was calculated."}, "sublimation": [{"change": "C6H18AsCl2NSi2, crystal → C6H18AsCl2NSi2, gas", "static_energy_kJ_per_mol": {"rev-vdW-DF2": 98.3, "r²SCAN-D4": 84.8, "r²SCAN+rVV10": 94.1, "PBE0-D4": 88.0, "range": "13.5 kJ/mol, 15% of their mean size"}, "enthalpy_at_298_K_kJ_per_mol": {"rev-vdW-DF2": 94.6, "r²SCAN-D4": 81.2, "r²SCAN+rVV10": 90.5, "PBE0-D4": 84.4, "range": "13.4 kJ/mol, 15% of their mean size"}, "entropy_at_298_K_and_1_bar_J_per_mol_K": 207, "zero_point_change_kJ_per_mol": -1.1}], "vapour_pressure_over_the_crystal": {"°C": [25, 50, 100, 150], "log10_Pa": {"r²SCAN-D4": [1.6, 2.7, 4.4, 5.7], "r²SCAN+rVV10": [-0.1, 1.2, 3.1, 4.6], "PBE0-D4": [1.0, 2.2, 4.0, 5.3]}, "K_at_which_it_is_133_Pa_(1_Torr)": {"rev-vdW-DF2": 362, "r²SCAN-D4": 310, "r²SCAN+rVV10": 346, "PBE0-D4": 322, "range": "52 K, 16% of their mean size"}}, "parts_of_the_first_static_energy_kJ_per_mol": {"parting_the_rigid_molecules_in_rev-vdW-DF2": 103.7, "their_relaxing_in_the_gas_in_rev-vdW-DF2": -5.5, "the_D4_term_of_r²SCAN-D4": 55.9, "the_D4_term_of_PBE0-D4": 95.5}, "in_rev-vdW-DF2": {"mean_bonds_Å": {"measured": {"As–Cl": 2.219, "As–N": 1.802, "Si–N": 1.779, "Si–C": 1.864}, "relaxed_crystal": {"As–Cl": 2.283, "As–N": 1.826, "Si–N": 1.791, "Si–C": 1.878}, "gas": {"As–Cl": 2.248, "As–N": 1.84, "Si–N": 1.788, "Si–C": 1.878}}, "crystal": {"density_g_per_cm3": 1.487, "short_contacts_between_molecules_Å": {"As···Cl": 3.37, "Cl···H": 2.69, "As···H": 2.96}, "lowest_optical_modes_at_Γ_cm-1": "29 35 42 43 48 51 56 57 61 67 70 71", "space_group": "P-1", "hall_symbol": "-P 1", "cell_Å_and_degrees": [7.978, 8.609, 11.198, 91.774, 94.195, 116.62], "fractional_sites": "As 0.3777 0.9804 0.1677; Cl 0.3727 0.1268 0.3415; Cl 0.6290 0.2063 0.1023; Si 0.7226 0.9082 0.2691; Si 0.2968 0.6238 0.2338; N 0.4788 0.8411 0.2245; C 0.8505 0.9313 0.1314; C 0.7479 0.7384 0.3596; C 0.8283 0.1147 0.3687; C 0.0654 0.6156 0.1742; C 0.3367 0.4650 0.1363; C 0.2791 0.5669 0.3942; H 0.7895 0.8082 0.0744; H 0.9996 0.9661 0.1583; H 0.8474 0.0340 0.0766; H 0.6822 0.7254 0.4441; H 0.9002 0.7847 0.3841; H 0.6927 0.6082 0.3127; H 0.8142 0.2236 0.3283; H 0.9797 0.1528 0.3893; H 0.7628 0.0926 0.4539; H 0.0233 0.7010 0.2261; H 0.0569 0.6410 0.0785; H 0.9576 0.4809 0.1831; H 0.3389 0.4984 0.0420; H 0.2199 0.3333 0.1414; H 0.4684 0.4579 0.1635; H 0.3751 0.5123 0.4233; H 0.1345 0.4683 0.4053; H 0.3113 0.6818 0.4551"}, "gas": {"C6H18AsCl2NSi2": {"search": "The learned potential OrbMol-v2 relaxed 24 shaken starts, with any groups turned, and no other isomer tried. DFT relaxed the shape that it has in the crystal's start, and the potential's lowest. They ended within 0.3 kJ/mol.", "dipole_D": 3.81, "symmetry_within_0.3_Å": {"symmetry_number": 1, "is_chiral": true}, "lowest_modes_cm-1": "28 44 79 92 112 119 126 135 142 150 163 165", "structure_Å": "As 0.568 0.853 0.934; Cl -1.214 0.839 2.298; Cl 1.774 -0.739 1.974; Si -1.238 -1.407 -0.487; Si 0.520 0.637 -2.074; N -0.075 -0.045 -0.537; C -2.981 -0.716 -0.571; C -1.029 -2.486 1.028; C -0.943 -2.529 -1.970; C 1.399 2.272 -1.748; C 1.764 -0.511 -2.884; C -0.926 0.995 -3.217; H -3.142 -0.128 -1.487; H -3.189 -0.067 0.292; H -3.716 -1.538 -0.565; H -0.040 -2.968 1.047; H -1.794 -3.280 0.974; H -1.165 -1.949 1.976; H -1.061 -2.042 -2.948; H -1.686 -3.344 -1.922; H 0.055 -2.992 -1.931; H 0.758 3.023 -1.260; H 2.321 2.170 -1.155; H 1.692 2.680 -2.730; H 2.565 -0.773 -2.174; H 2.231 -0.006 -3.746; H 1.315 -1.445 -3.247; H -0.550 1.433 -4.156; H -1.614 1.723 -2.759; H -1.509 0.100 -3.480"}}}, "run_times": ["r²SCAN single point on a molecule, to choose its spin, in VASP (30 atoms): 45 s on 16 vCPUs (AMD EPYC).", "rev-vdW-DF2 relaxation of a crystal and its cell in VASP (60 atoms): 375 s on 16 vCPUs (AMD EPYC).", "rev-vdW-DF2 force constants of a crystal by finite differences in VASP, 3 runs (180 atoms): 4,735 to 8,316 s each on 16 vCPUs (AMD EPYC, Intel Xeon).", "phonons and free energies from the force constants, in Phonopy (60 atoms): 5 s on 4 vCPUs (AMD EPYC).", "single points on a crystal, up to r²SCAN+rVV10, in VASP (60 atoms): 179 s on 16 vCPUs (Intel Xeon).", "single points on a crystal, up to PBE0, in VASP (60 atoms): 1,866 s on 16 vCPUs (AMD EPYC).", "rev-vdW-DF2 single point on a molecule in its crystal's shape, in VASP (30 atoms): 84 s on 16 vCPUs (Intel Xeon).", "a search of a molecule's shapes, with the learned potential OrbMol-v2 (30 atoms): 37 s on 8 vCPUs (Intel Xeon).", "rev-vdW-DF2 relaxation of a molecule in VASP, 2 runs (30 atoms): 202 to 346 s each on 16 vCPUs (AMD EPYC).", "rev-vdW-DF2 force constants of a molecule by finite differences in VASP, 4 runs (30 atoms): 1,373 to 1,792 s each on 16 vCPUs (AMD EPYC, Intel Xeon).", "single points on a molecule, up to r²SCAN+rVV10, in VASP (30 atoms): 703 s on 16 vCPUs (AMD EPYC).", "single points on a molecule, up to PBE0, in VASP (30 atoms): 130 s on 16 vCPUs (Intel Xeon)."]}